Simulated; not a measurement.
{"formula": "TlAuBr2Cl2", "space_group": "C2/c", "property": "band gap", "method": {"name": "HSE06, without phonons or spin–orbit coupling, but for the values that name the coupling", "program": "dft", "known_error": "In our tests on 150 semiconductors to which it gave 1 to 4 eV, HSE06 missed the measured gap by 0.3 eV on average, and was up to about 1 eV too narrow in ionic ones."}, "notes": ["The change that spin–orbit coupling makes to the gap is from HSE06 made self-consistent with it.", "In our tests on five halides of Tl or Pb, HSE06's gap with the coupling was 0.4 to 1.0 eV narrower than the measured one.", "Coordinates of k are in the reciprocal axes of the conventional cell."], "values": {"band_gap_eV": 2.38, "gap_type": "direct", "valence_top_at": "zone-boundary point k = (1, 0, 0)", "conduction_bottom_at": "zone-boundary point k = (1, 0, 0)", "least_direct_gap_eV": 2.38, "band_gap_with_spin_orbit_eV": 2.35, "gap_type_with_spin_orbit": "indirect, but nearly direct", "least_direct_gap_with_spin_orbit_eV": 2.37}, "structure": {"cell": {"a": 12.261, "b": 5.815, "c": 9.849, "beta": 102.13}, "sites": [["Tl", "4e", 0, 0.2214, 0.25], ["Au", "4c", 0.25, 0.25, 0], ["Br", "8f", 0.2309, 0.0746, 0.6531], ["Cl", "8f", 0.059, 0.2653, 0.931]], "relaxed_in": "r²SCAN+rVV10", "starting_structure": "a calculated one, made by putting other elements into a structure from the Materials Project or the Crystallography Open Database and relaxing it with the learned potential PET-OMat"}, "ground_state": {"method": "r²SCAN+rVV10", "program": "dft", "energy_above_hull_meV_per_atom": 0, "band_gap_eV": 1.64, "band_gap_with_spin_orbit_eV": 1.57, "magnetic_order": "none"}, "run_times": {"this_property": ["HSE06 single point with band energies, 2 runs (12 atoms): 7 s (15 k-points, bands at 2 k-points) and 17 s (30 k-points, bands at 8 k-points) on 16 vCPUs (AMD EPYC).", "HSE06+SOC single point with band energies (12 atoms, 15 k-points, bands at 2 k-points): 60 s on 16 vCPUs (AMD EPYC).", "Together these used 22 vCPU-minutes."]}}